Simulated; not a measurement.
{"formula": "BaGe4O9", "space_group": "P321", "property": "point defect", "of": {"defect": "Pm on Ba's site"}, "method": {"name": "r²SCAN supercell at one k-point, searched from several starting structures in PBEsol, corrected for its size, and set against HSE06's band edges, with the 4f electrons of Pm held in the core, as many as Pm³⁺ has", "program": "VASP 6.6.1, with our DFT code for the band edges and the permittivity, and pydefect 0.10.1 for the correction", "known_error": "This sort of defect wasn't checked systematically, but donors' levels deeper than 0.1 eV were 0.4 eV from measured ones on average, and anion vacancies' 0.6 eV; any level at which the 4f shell of Pm gains or loses an electron is missing, and so is any charge that needs one; formation energies were 0.5 eV off for Schottky and Frenkel pairs, nearly all in halides, and a like calculation of neutral oxygen vacancies was 0.8 eV off."}, "notes": ["Charges from +1 to −1 were calculated, in a supercell of 84 atoms whose images lie 9.5 Å apart. There, at one mean-value k-point, away from Γ, VASP relaxed ten defect structures with PBEsol, and then, with r²SCAN, the best at each charge that the defect held. A relaxation stops, often at its first step in the second functional, once it is predicted to gain under 4 meV more in the first or 8 meV in the second, and that gain is counted. One that runs out of steps may have up to 50 meV left. The size correction (after Kumagai and Oba) uses a static permittivity of 9.8 to 12.0 by axis.", "Only the nearest neighbours are listed, so longer bonds may be left out.", "The remaining notes are on the crystal's structure and ground state.", "The gap in r²SCAN is typically 20 to 30% too narrow, by our tests."], "caution": "Some of these results are doubtful; see the notes after them.", "values": {"stable_charges": null, "transition_levels": null}, "structure": {"cell": {"a": 11.649, "c": 4.755}, "sites": [["Ba", "3e", 0.332, 0, 0], ["Ge", "1a", 0, 0, 0], ["Ge", "2d", "1/3", "2/3", 0.1011], ["Ge", "3f", 0.821, 0, 0.5], ["Ge", "6g", 0.1498, 0.6625, 0.5916], ["O", "3f", 0.5179, 0, 0.5], ["O", "6g", 0.0636, 0.1519, 0.2352], ["O", "6g", 0.1115, 0.7868, 0.6916], ["O", "6g", 0.182, 0.5885, 0.8753], ["O", "6g", 0.2501, 0.5137, 0.3256]], "relaxed_in": "r²SCAN", "starting_structure": "a calculated one from the Materials Project"}, "ground_state": {"method": "r²SCAN", "program": "our DFT code", "energy_above_hull_meV_per_atom": 0, "magnetic_order": "none"}, "notes_on_the_results": {"notes": ["The band edges are HSE06's, by our DFT code, 5.2 eV apart. Aligned by the mean electrostatic potential, HSE06's valence-band top lies 0.82 eV below r²SCAN's, and its conduction-band bottom 0.34 eV above r²SCAN's, whose gap is 4.04 eV with the supercell's settings. Unless it is said below, a deep level stays put while those edges move, so its depth changes by that edge's shift.", "The defect's levels aren't settled, since at a charge of −1 the whole cell rearranged. Started from the same rearrangement, the perfect supercell gains nothing that matters in PBEsol, so the rearrangement is the defect's own, and reaches too far for this cell.", "The study goes on without counting those runs of the defect, so none of the numbers below is settled. That leaves no calculated state at a charge of −1, though one there may be stable. It may lie far lower, so any formation energy below may be far too high, and any charge beyond those that were calculated is a guess. As the Fermi level rises through the gap, the defect's charge goes from +1 to 0. (+1/0) lies 4.46 eV above the valence-band top and 0.74 eV below the conduction-band bottom: its electron traps itself on and around one Ge (one with 4 O neighbours). That comes from the closed shell's own orbital, counted from the band edge, which avoids the self-interaction that spreads such a carrier. This level moves with that edge, so HSE06's shift is no part of its depth. In our tests an electron that spreads this far over its neighbours came out up to 1 eV deeper than in HSE06, where that charge often wasn't stable.", "At a charge of +1, it has 10 O at 2.48 to 3.40 Å, where Ba had 10 O at 2.73 to 3.22 Å. At a charge of 0 the defect has the trapped electron. 33% of its orbital is on one Ge, with 48% in all on four O nearby. The Ge's 4 bonds to O, of 1.76 to 1.83 Å, lengthen by between 0.04 and 0.31 Å. The Ge moves 0.22 Å relative to those neighbours.", "Formation energy, not settled: 0.26 eV with the Fermi level in mid-gap (−2.34 eV at the valence-band top and 2.12 eV at the conduction-band bottom), under the conditions of growth that favour the defect most, with chemical potentials, counted from the elements at 0 K, of −5.77 eV for Pm and −4.82 eV for Ba, in equilibrium with elemental Ge, solid GeO₂ from the Materials Project and solid Pm₂Ge₂O₇ (structure by analogy). Where the energy is below zero, the defect would form until it had moved the Fermi level.", "At a charge of 0 the defect can capture a hole from the valence-band top, which frees 4.46 eV. Its luminescence isn't settled, since its levels aren't, so these numbers are only for information. The atoms then move, by 4.1 amu^½ Å in mass-weighted distance, and give 2.19 eV to phonons, so the emission peaks at 2.27 eV. Of that relaxation, 0.36 eV is the correction for the cell's size, mostly for the ions' polarisation beyond it. The motion and its forces are only those within the cell. By the forces that set off that motion, the phonons' mean energy is 56 meV, and so the Huang–Rhys factor is 40. That makes the band 0.82 eV wide at half its height in the cold, and 0.92 eV at 300 K. The two states' parabolas cross 0.59 eV up, which is the classical barrier to capture without light. Any error in HSE06's gap passes into these energies.", "At a charge of −1 at least one starting structure didn't settle, or rearranged the whole cell, and is left out. The 4f electrons of Pm are held in the core, so any band edge, level or trapping that they would bring is left out. At a charge of −1 the extra electrons spread widely from each of the search's usual starting structures that settled in PBEsol, whose conduction band lies too low. So four distorted starting structures were relaxed again at a k-point where that band lies 0.79 eV higher. The lowest structure that kept those electrons localised is the best at that charge back at the usual k-point, but its distortion reaches too far for this cell. A DX centre isn't ruled out.", "These further numbers aren't settled. A state at a charge of −1 isn't counted, since the whole cell rearranged. If it is counted, then by r²SCAN's own states, at +1 and −1, without the trapped one, (+1/−1) lies 0.90 eV below the conduction-band bottom.", "The remaining notes are on the crystal's structure and ground state.", "The crystal's relaxation began in space group P3 with 42 atoms in the primitive cell, and ended within 0.03 Å of the higher symmetry of space group P321."]}, "run_times": {"this_property": ["Our DFT code, r²SCAN single point (42 atoms, 20 k-points): 30 s on 4 vCPUs (AMD EPYC).", "Our DFT code, r²SCAN single point (42 atoms, 81 k-points): 27 s on 16 vCPUs (AMD EPYC).", "Our DFT code, HSE06 single point with band energies (42 atoms, 16 k-points, bands at 2 k-points): 5.9 min on 16 vCPUs (AMD EPYC).", "Our DFT code, r²SCAN single point with band energies (42 atoms, 45 k-points, bands at 4 k-points): 21 s on 16 vCPUs (AMD EPYC).", "Our DFT code, r²SCAN DFPT Γ-point phonons, permittivity and Born charges with their ground state (42 atoms, 20 k-points, further k-points of its own for the field's response): 5.1 min on 16 vCPUs (AMD EPYC).", "pydefect, finite-size charge corrections, 16 runs: 2 to 4 s each on 4 vCPUs (AMD EPYC), summing to 36 s.", "Its runs, timed or not, include those on the perfect crystal, and any on an element, but not those behind its hull of competing phases."]}}